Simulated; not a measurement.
{"formula": "TbInO3", "space_group": "P6_3cm", "property": "phonon spectrum", "method": {"name": "harmonic phonons by finite displacements in r²SCAN", "program": "Our DFT code for the forces and phonopy 4.13 for the interpolation, with our own scripts for the force constants and sums", "known_error": "In our tests of r²SCAN on insulators without moments, the highest optical frequency at Γ, without any longitudinal shift, was typically 1.3% from the measured one (91 crystals) and the entropy at 298 K 1.2% (62), with nine in ten within about 6 and 4%, but one soft polar mode was 30% too low."}, "notes": ["The force constants are from frozen waves at 4 distinct wavevectors, on a superlattice that is at least 12 Å across.", "The LO–TO splitting is from Born charges and ε∞ found by perturbation theory in our DFT code with r²SCAN.", "The optical frequencies at Γ are without the shift of the longitudinal modes.", "The sums over the modes are given whether or not the crystal survives to each temperature, and leave out anharmonicity and thermal expansion.", "The sums also lack the part of the 4f electrons that are held in the core.", "An instability between the calculated wavevectors could be missed, as could a weak one to a uniform strain.", "The Debye temperature is that of a Debye spectrum with the same mean frequency, and can lie far from the usual one, which rests on the sound waves.", "The dispersion's lines are in the reciprocal axes of the conventional cell, and run from Γ up to the wave that doubles the primitive cell. A point with * is interpolated, which is least sure for the lowest branches, and can make a real mode imaginary. At ζ = 0 the longitudinal modes have their shift for that direction.", "Our tests of these vibrations against measurement had no crystal with a partly filled 4f shell in the core.", "The remaining notes are on the crystal's structure and ground state.", "Tb is calculated as trivalent, with its 4f electrons held in the core, so their moment and levels are left out. Its PAW file is pslibrary's, regenerated with an added f projector that was set by agreement with VASP.", "Tb's filled 4f level can really lie above the anions' bands, and narrow the gap greatly.", "The gap in r²SCAN is usually too narrow, unless a real 4f level lies inside it."], "caution": "The crystal's structure or ground state is in some doubt; see the notes after the results.", "structure": {"cell": {"a": 6.312, "c": 12.279}, "sites": [["Tb", "2a", 0, 0, 0], ["Tb", "4b", "1/3", "2/3", 0.0374], ["In", "6c", 0.3335, 0, 0.2712], ["O", "2a", 0, 0, 0.3027], ["O", "4b", "1/3", "2/3", 0.2429], ["O", "6c", 0.3053, 0, 0.1004], ["O", "6c", 0.3626, 0, 0.4402]], "relaxed_in": "r²SCAN", "starting_structure": "a measured one from the Crystallography Open Database"}, "values": {"has_imaginary_modes": false, "highest_frequency_cm-1": 645, "optical_frequencies_at_gamma_cm-1": [64, 64, 82, 82, 96, 98, 98, 105, 105, 121, 135, 135, 139, 139, 142, 142, 143, 143, 146, 159, 166, 166, 168, 168, 194, 197, 197, 198, 199, 199, 207, 207, 212, 232, 244, 270, 278, 278, 278, 278, 285, 321, 322, 323, 323, 329, 329, 329, 362, 362, 364, 366, 366, 381, 381, 381, 383, 383, 411, 415, 415, 419, 419, 446, 476, 476, 480, 480, 481, 482, 486, 511, 511, 512, 512, 550, 550, 550, 551, 551, 593, 593, 594, 594, 608, 614, 643], "highest_longitudinal_frequency_at_gamma_cm-1": 645, "frequencies_at_zone_boundary_cm-1": {"A": [40, 40, 40, 40, 80, 80, 93, 93, 93, 93, 100, 100, 114, 114, 135, 135, 135, 135, 147, 147, 147, 147, 164, 164, 164, 164, 196, 196, 199, 199, 199, 199, 202, 202, 218, 218, 246, 246, 259, 259, 278, 278, 278, 278, 329, 329, 329, 329, 347, 347, 350, 350, 359, 359, 359, 359, 382, 382, 382, 382, 409, 409, 420, 420, 420, 420, 478, 478, 478, 478, 480, 480, 484, 484, 511, 511, 511, 511, 551, 551, 551, 551, 594, 594, 594, 594, 610, 610, 644, 644], "M": [76, 81, 82, 82, 91, 98, 99, 100, 104, 104, 106, 106, 110, 114, 115, 119, 122, 125, 127, 127, 140, 145, 146, 163, 171, 173, 183, 184, 185, 187, 194, 196, 200, 209, 220, 223, 264, 267, 274, 275, 283, 293, 294, 298, 303, 310, 311, 319, 320, 323, 341, 348, 350, 352, 352, 358, 367, 375, 376, 380, 412, 412, 420, 423, 434, 449, 470, 473, 474, 480, 484, 485, 487, 493, 495, 501, 518, 529, 549, 557, 558, 565, 585, 587, 599, 602, 607, 608, 613, 617], "L": [83, 83, 87, 87, 87, 87, 91, 91, 97, 97, 105, 105, 117, 117, 119, 119, 124, 124, 142, 142, 144, 144, 153, 153, 171, 171, 171, 171, 188, 188, 197, 197, 205, 205, 221, 221, 269, 269, 273, 273, 281, 281, 296, 296, 310, 310, 319, 319, 334, 334, 338, 338, 352, 352, 354, 354, 363, 363, 376, 376, 417, 417, 424, 424, 432, 432, 474, 474, 478, 478, 486, 486, 494, 494, 498, 498, 503, 503, 560, 560, 577, 577, 578, 578, 600, 600, 609, 609, 612, 612]}, "dispersion_cm-1": {"(ζ, 0, 0)": {"ζ = 0": [0, 0, 0, 64, 64, 82, 82, 96, 98, 98, 105, 105, 121, 135, 135, 139, 139, 142, 142, 143, 143, 146, 159, 166, 166, 168, 168, 194, 197, 197, 198, 199, 199, 207, 207, 212, 232, 244, 270, 278, 278, 278, 285, 321, 322, 323, 323, 329, 329, 329, 362, 362, 363, 364, 366, 372, 381, 381, 381, 383, 411, 413, 415, 415, 419, 424, 446, 476, 480, 480, 481, 482, 486, 509, 511, 511, 512, 550, 550, 550, 551, 551, 584, 593, 593, 594, 594, 607, 614, 643], "ζ = 1/4*": [43, 45, 76, 81, 83, 88, 97, 98, 101, 104, 111, 113, 114, 118, 121, 123, 128, 130, 133, 135, 142, 146, 148, 156, 166, 171, 174, 183, 187, 195, 204, 204, 205, 208, 215, 218, 248, 260, 267, 269, 279, 285, 285, 311, 315, 317, 321, 325, 327, 328, 351, 351, 355, 359, 364, 366, 369, 377, 380, 382, 407, 414, 415, 418, 432, 445, 454, 465, 472, 481, 484, 487, 494, 502, 502, 508, 510, 542, 550, 552, 556, 563, 572, 593, 596, 597, 599, 611, 618, 630], "ζ = 1/2": [76, 81, 82, 82, 91, 98, 99, 100, 104, 104, 106, 106, 110, 114, 115, 119, 122, 125, 127, 127, 140, 145, 146, 163, 171, 173, 183, 184, 185, 187, 194, 196, 200, 209, 220, 223, 264, 267, 274, 275, 283, 293, 294, 298, 303, 310, 311, 319, 320, 323, 341, 348, 350, 352, 352, 358, 367, 375, 376, 380, 412, 412, 420, 423, 434, 449, 470, 473, 474, 480, 484, 485, 487, 493, 495, 501, 518, 529, 549, 557, 558, 565, 585, 587, 599, 602, 607, 608, 613, 617]}, "(ζ, ζ, 0)": {"ζ = 0": [0, 0, 0, 64, 64, 82, 82, 96, 98, 98, 105, 105, 121, 135, 135, 139, 139, 142, 142, 143, 143, 146, 159, 166, 166, 168, 168, 194, 197, 197, 198, 199, 199, 207, 207, 212, 232, 244, 270, 278, 278, 278, 285, 321, 322, 323, 323, 329, 329, 329, 362, 362, 363, 364, 366, 372, 381, 381, 381, 383, 411, 413, 415, 415, 419, 424, 446, 476, 480, 480, 481, 482, 486, 509, 511, 511, 512, 550, 550, 550, 551, 551, 584, 593, 593, 594, 594, 607, 614, 643], "ζ = 1/3*": [75, 78, 78, 86, 86, 89, 97, 100, 100, 105, 105, 108, 109, 109, 112, 119, 120, 120, 127, 127, 133, 163, 165, 165, 178, 178, 178, 190, 190, 197, 197, 198, 200, 200, 203, 213, 266, 266, 271, 282, 282, 302, 302, 303, 305, 305, 306, 311, 315, 315, 336, 351, 351, 355, 363, 366, 366, 370, 371, 371, 414, 417, 417, 430, 430, 435, 470, 470, 478, 482, 482, 490, 490, 496, 499, 507, 507, 517, 552, 553, 553, 576, 582, 582, 604, 604, 607, 608, 608, 617], "ζ = 1/2": [76, 81, 82, 82, 91, 98, 99, 100, 104, 104, 106, 106, 110, 114, 115, 119, 122, 125, 127, 127, 140, 145, 146, 163, 171, 173, 183, 184, 185, 187, 194, 196, 200, 209, 220, 223, 264, 267, 274, 275, 283, 293, 294, 298, 303, 310, 311, 319, 320, 323, 341, 348, 350, 352, 352, 358, 367, 375, 376, 380, 412, 412, 420, 423, 434, 449, 470, 473, 474, 480, 484, 485, 487, 493, 495, 501, 518, 529, 549, 557, 558, 565, 585, 587, 599, 602, 607, 608, 613, 617]}, "(0, 0, ζ)": {"ζ = 0": [0, 0, 0, 64, 64, 82, 82, 96, 98, 98, 105, 105, 123, 135, 135, 139, 139, 142, 142, 143, 143, 146, 159, 166, 166, 168, 168, 194, 197, 197, 199, 199, 203, 207, 212, 226, 232, 245, 270, 278, 278, 278, 278, 285, 321, 322, 323, 323, 329, 329, 362, 362, 364, 366, 366, 370, 381, 381, 383, 383, 405, 411, 415, 415, 419, 419, 476, 476, 477, 480, 480, 481, 482, 486, 511, 511, 512, 512, 550, 550, 551, 551, 593, 593, 594, 594, 606, 614, 643, 645], "ζ = 1/4*": [21, 21, 41, 56, 56, 86, 86, 97, 97, 97, 103, 106, 119, 120, 135, 135, 137, 137, 145, 145, 145, 145, 165, 165, 167, 167, 180, 197, 198, 198, 199, 199, 201, 206, 213, 225, 236, 248, 261, 275, 278, 278, 278, 278, 325, 325, 330, 330, 331, 332, 360, 360, 360, 363, 363, 364, 381, 381, 383, 383, 406, 411, 417, 417, 420, 420, 476, 476, 478, 479, 479, 482, 482, 486, 511, 511, 511, 511, 550, 550, 551, 551, 593, 593, 594, 594, 607, 612, 643, 645], "ζ = 1/2": [40, 40, 40, 40, 80, 80, 93, 93, 93, 93, 100, 100, 114, 114, 135, 135, 135, 135, 147, 147, 147, 147, 164, 164, 164, 164, 196, 196, 199, 199, 199, 199, 202, 202, 218, 218, 246, 246, 259, 259, 278, 278, 278, 278, 329, 329, 329, 329, 347, 347, 350, 350, 359, 359, 359, 359, 382, 382, 382, 382, 409, 409, 420, 420, 420, 420, 478, 478, 478, 478, 480, 480, 484, 484, 511, 511, 511, 511, 551, 551, 551, 551, 594, 594, 594, 594, 610, 610, 644, 644]}}, "density_of_states": {"bin_width_cm-1": 40, "percent_of_modes": [0, 3, 13, 10, 8, 5, 5, 7, 9, 6, 6, 4, 9, 3, 5, 5, 0]}, "mean_frequency_cm-1": 314, "mean_frequency_by_element_cm-1": {"Tb": 138, "In": 180, "O": 416}, "debye_temperature_of_the_mean_frequency_K": 601, "widest_gap_cm-1": 22, "branch_groups": [{"branches": 36, "range_cm-1": [0, 226], "kinetic_energy_percent": {"Tb": 48, "In": 43}}, {"branches": 24, "range_cm-1": [232, 383], "kinetic_energy_percent": {"O": 92}}, {"branches": 30, "range_cm-1": [405, 645], "kinetic_energy_percent": {"O": 96}}], "zero_point_energy_meV_per_atom": 58.3, "vibrational_free_energy_meV_per_atom": {"50 K": 58, "100 K": 56, "200 K": 46, "298 K": 27, "600 K": -68, "1000 K": -250}, "vibrational_entropy_J_per_K_mol_atoms": {"50 K": 1.6, "100 K": 5.8, "200 K": 14.6, "298 K": 21.9, "600 K": 37.3, "1000 K": 49.6}, "isochoric_heat_capacity_J_per_K_mol_atoms": {"50 K": 3.6, "100 K": 9.0, "200 K": 16.4, "298 K": 20.1, "600 K": 23.5, "1000 K": 24.4}, "isochoric_specific_heat_at_298_K_J_per_g_K": 0.313, "mean_on_site_force_constant_N_per_m": {"Tb": 218, "In": 296, "O": 178}, "rms_displacement_along_one_axis_at_298_K_Å": {"Tb": 0.064, "In": 0.065, "O": 0.076}, "rms_displacement_along_one_axis_at_0_K_Å": {"Tb": 0.03, "In": 0.032, "O": 0.054}, "rms_displacement_by_axis_at_298_K_Å": {"Tb": {"c": 0.067, "perpendicular to c": 0.062}, "In": {"c": 0.059, "perpendicular to c": 0.068}, "O": {"c": 0.075, "perpendicular to c": 0.077}}}, "measured": ["The measured highest Raman-active phonon that isn't an LO mode is 610 cm⁻¹, at 20 K, by polarised Raman spectroscopy, on a single crystal (Ye et al., arXiv:2105.12656, 2021).", "A measured frequency includes anharmonicity, which a harmonic one leaves out, and a mode that the measurement doesn't see can lie higher.", "Measured: highest zone-centre phonon 609.8 cm⁻¹ (hexagonal ferroelectric, single crystal, 20 K, polarized Raman scattering)."], "ground_state": {"method": "r²SCAN", "program": "our DFT code", "energy_above_hull_meV_per_atom": 0, "magnetic_order_without_4f_moments": "none"}, "notes_on_the_results": {"notes": ["The zone's boundary is listed only where a wave doubles the cell. The softest mode there has 54% of its kinetic energy on Tb, 32% on In and 13% on O, and moves the atoms mostly perpendicular to c.", "The remaining notes are on the crystal's structure and ground state.", "Learned potentials relaxed some other structures of this formula and put them higher, and DFT didn't calculate them, so one may still be lower."]}, "run_times": {"this_property": ["Our DFT code, r²SCAN single point, 81 runs: from 23 s (30 atoms, 144 k-points) to 2.4 min (60 atoms, 72 k-points) on 16 vCPUs, summing to 2.0 h.", "Our DFT code, r²SCAN DFPT permittivity and Born charges with their ground state (30 atoms, 75 k-points, 144-point k-mesh for the field's response in a reduced basis): 3.6 min on 16 vCPUs (AMD EPYC).", "phonopy, phonon spectrum and thermal properties from given force constants (30 atoms): 7 s on 4 vCPUs (AMD EPYC).", "phonopy, phonon density of states from given force constants (30 atoms): 3 s on 4 vCPUs (AMD EPYC).", "phonopy, phonon dispersion from given force constants (30 atoms): 2 s on 4 vCPUs (AMD EPYC).", "Together these used 32 vCPU-hours."]}}